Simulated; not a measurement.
{"material": "amorphous La₀.₅Si₀.₅O₁.₅N₀.₁₇ on Si", "family": "amorphous insulators on silicon, germanium and other cubic channels", "design": {"channel": "Si", "host": "La", "guest": "Si", "share": 0.5, "nitrogen": 0.1}, "what": "one periodic stack of amorphous La₀.₅Si₀.₅O₁.₅N₀.₁₇ and Si(001), with two interfaces", "formula": "La21N9O76Si109", "method": "A stack is periodic, with two abrupt interfaces on Si(001), and has no native oxide, interlayer, hydrogen or fixed charge. The insulator has just enough extra anions to take the electrons of the faces' cut bonds. The insulator was melted and quenched between the faces by the learned potential PET-MAD, with every mass set to 25 u, under restraints that keep the channel whole, its back bonds free of anions, the anions apart and the film unpolarised. Then r²SCAN relaxed it for up to about eight steps at one k-point, with the channel's inner planes held, and lined up the two sides by the potentials at their atoms. The insulator's edges are medians over 6 cells of the glass alone, which PET-MAD quenched and r²SCAN relaxed. They are from PBE0 with 1/ε∞ of exact exchange, in one snapshot of PET-MAD's zero-point and 300 K vibrations. The channel's edges are HSE06's at r²SCAN's lattice, with the valence edge raised as spin–orbit coupling raises r²SCAN's. The code is our DFT code, but for the channel's lattice and spin–orbit shift and the glass's ε∞, which are VASP's.", "check_against_measurements": {"summary": "This method failed its check, against internal photoemission from one group on 12 channels and photoemission from seven groups on silicon. Between channels, a change in the insulator's conduction edge over the channel's valence edge was 0.68 eV off (root mean square), where 0.5 was allowed and predicting no change gives 0.70. A change of insulator was 0.69 eV off for electrons, against 0.64, and 0.87 for holes, against 0.92. Without silica, both were about twice as far off as predicting no change. Against internal photoemission, the conduction edges of insulators other than silica lay 0.5 eV too low on silicon, on average, and 0.5 eV too high on germanium. Barriers for holes were 0.7 eV too high on average, and Al₂O₃'s and HfO₂'s on silicon 0.9 to 2.3 eV too high. Nine of the alloy channels weren't compared, SiGe among them. The channel's gap, which the barrier for electrons subtracts, is unchecked, as are the density, the permittivity and the bonds.", "properties": {}}, "caveats": ["The potential feels no long-range field, and it sets where the ions near the interface end up, and so the interface's dipole. Melting eight pairs again in r²SCAN moved their mean barriers by up to 0.7 eV, and the standard errors leave that out.", "A stack has a gap if r²SCAN gives it over 0.3 eV at its one k-point. The others are averaged in, and the mean is unsound if they are the majority.", "By our own rule, a cell is partly crystallised if its cations' strongest Bragg peak is over half a perfect crystal's. Glassy ones have 0.15 to 0.4 of it, and some lie between.", "The hybrid's gaps of these glasses can miss those of real films by about 2 eV either way. Silica's is 9.9 eV against a measured 8.9 (Afanas'ev and Stesmans, 2000)."], "against_photoemission": "This very pair wasn't compared. In the check's AlLaO₃ on Si, the insulator's conduction edge over the channel's valence edge is within 0.1 eV of one group's measured value, and the barrier for holes is 0.36 eV above what follows from that group's gap of the insulator. In the check's Si₀.₆Hf₀.₄O₂ on Si, the insulator's conduction edge over the channel's valence edge is 0.28 eV above one group's measured value, and the barrier for holes is 1.22 eV above one group's measured value. In the check's LaLuO₃ on Si, the insulator's conduction edge over the channel's valence edge is 0.12 eV below one group's measured value, and the barrier for holes is 0.21 eV above what follows from that group's gap of the insulator. In the check's LaScO₃ on Si, the insulator's conduction edge over the channel's valence edge is 0.18 eV below one group's measured value, and the barrier for holes is within 0.1 eV of what follows from that group's gap of the insulator. In the check's SiO₂ on Si, the insulator's conduction edge over the channel's valence edge is 0.11 eV below the median of 3 series of measurements (whose values span 0.2 eV), and the barrier for holes is 1.13 eV above the median of 5 series of measurements (whose values span 0.5 eV). Nitrogen moves the valence edge, and this design may miss by another amount.", "this_stack": {"electron_barrier_ev": 3.055, "hole_barrier_ev": 1.545, "r2scan_gap_at_one_k_point_ev": 0.256}, "mean_of_all_stacks": {"electron_barrier_ev": 2.485, "hole_barrier_ev": 2.115, "percent_with_a_gap": 70.0}, "partly_crystallised": false, "strongest_bragg_peak_of_the_cations": 0.158, "mean_atom_of_the_channel_faces": {"bonds_to_insulator_anions": 1.938, "bonds_to_insulator_cations": 0.0, "bonds_along_the_face": 0.0, "share_with_under_four_bonds": 0.062}, "largest_force_left_ev_angstrom": 0.12, "quench_ps": 13.8, "structure_from_learned_potential": {"lattice_angstrom": [[10.88, 0.0, 0.0], [0.0, 10.88, 0.0], [0.0, 0.0, 31.846]], "sites_fractional": [["Si", 0.0206, 0.02, 0.4174], ["Si", 0.2192, 0.2306, 0.4213], ["Si", 0.0136, 0.5328, 0.4312], ["Si", 0.2338, 0.7328, 0.428], ["Si", 0.5127, 0.0151, 0.4332], ["Si", 0.7399, 0.2107, 0.4247], ["Si", 0.5168, 0.5277, 0.4299], ["Si", 0.7247, 0.7362, 0.4271], ["Si", 0.1135, 0.3831, 0.3852], ["Si", 0.3778, 0.1239, 0.3856], ["Si", 0.1307, 0.8696, 0.382], ["Si", 0.3737, 0.624, 0.3848], ["Si", 0.6275, 0.3735, 0.3902], ["Si", 0.8741, 0.121, 0.377], ["Si", 0.6143, 0.8777, 0.3854], ["Si", 0.8727, 0.6303, 0.3849], ["Si", 0.9996, 0.2553, 0.3401], ["Si", 0.2543, 0.0002, 0.3415], ["Si", 0.9981, 0.7501, 0.341], ["Si", 0.2487, 0.4981, 0.3423], ["Si", 0.5017, 0.2533, 0.3437], ["Si", 0.744, 0.9923, 0.3402], ["Si", 0.4968, 0.7495, 0.3418], ["Si", 0.75, 0.4976, 0.3438], ["Si", 0.125, 0.125, 0.2989], ["Si", 0.375, 0.375, 0.2989], ["Si", 0.125, 0.625, 0.2989], ["Si", 0.375, 0.875, 0.2989], ["Si", 0.625, 0.125, 0.2989], ["Si", 0.875, 0.375, 0.2989], ["Si", 0.625, 0.625, 0.2989], ["Si", 0.875, 0.875, 0.2989], ["Si", 0.0, 0.0, 0.2562], ["Si", 0.25, 0.25, 0.2562], ["Si", 0.0, 0.5, 0.2562], ["Si", 0.25, 0.75, 0.2562], ["Si", 0.5, 0.0, 0.2562], ["Si", 0.75, 0.25, 0.2562], ["Si", 0.5, 0.5, 0.2562], ["Si", 0.75, 0.75, 0.2562], ["Si", 0.125, 0.375, 0.2135], ["Si", 0.375, 0.125, 0.2135], ["Si", 0.125, 0.875, 0.2135], ["Si", 0.375, 0.625, 0.2135], ["Si", 0.625, 0.375, 0.2135], ["Si", 0.875, 0.125, 0.2135], ["Si", 0.625, 0.875, 0.2135], ["Si", 0.875, 0.625, 0.2135], ["Si", 0.0, 0.25, 0.1708], ["Si", 0.25, 0.0, 0.1708], ["Si", 0.0, 0.75, 0.1708], ["Si", 0.25, 0.5, 0.1708], ["Si", 0.5, 0.25, 0.1708], ["Si", 0.75, 0.0, 0.1708], ["Si", 0.5, 0.75, 0.1708], ["Si", 0.75, 0.5, 0.1708], ["Si", 0.125, 0.125, 0.1281], ["Si", 0.375, 0.375, 0.1281], ["Si", 0.125, 0.625, 0.1281], ["Si", 0.375, 0.875, 0.1281], ["Si", 0.625, 0.125, 0.1281], ["Si", 0.875, 0.375, 0.1281], ["Si", 0.625, 0.625, 0.1281], ["Si", 0.875, 0.875, 0.1281], ["Si", 0.0053, 0.9925, 0.0857], ["Si", 0.2451, 0.2541, 0.0861], ["Si", 0.0034, 0.4955, 0.0839], ["Si", 0.2514, 0.7445, 0.0838], ["Si", 0.5037, 0.9964, 0.086], ["Si", 0.7556, 0.2458, 0.0835], ["Si", 0.5051, 0.4942, 0.085], ["Si", 0.7457, 0.7542, 0.0873], ["Si", 0.1216, 0.3666, 0.038], ["Si", 0.3736, 0.1235, 0.0483], ["Si", 0.1237, 0.8647, 0.0401], ["Si", 0.3731, 0.6104, 0.0423], ["Si", 0.6325, 0.3713, 0.0396], ["Si", 0.8833, 0.1145, 0.0424], ["Si", 0.6231, 0.8715, 0.0413], ["Si", 0.8734, 0.6309, 0.0475], ["Si", 0.0228, 0.2085, 0.9947], ["Si", 0.239, 0.0145, 0.0054], ["Si", 0.9724, 0.758, 0.999], ["Si", 0.2755, 0.4651, 0.9961], ["Si", 0.4793, 0.256, 0.0041], ["Si", 0.777, 0.9708, 0.0013], ["Si", 0.5149, 0.7195, 0.0029], ["Si", 0.735, 0.5362, 0.0031], ["O", 0.5859, 0.4561, 0.5426], ["O", 0.8273, 0.1878, 0.6289], ["N", 0.6977, 0.6068, 0.7935], ["O", 0.8822, 0.612, 0.6461], ["O", 0.1693, 0.8921, 0.5611], ["O", 0.3836, 0.2594, 0.7826], ["Si", 0.9632, 0.3954, 0.8522], ["La", 0.7539, 0.3764, 0.7798], ["O", 0.2574, 0.2944, 0.4652], ["O", 0.7744, 0.3775, 0.5816], ["O", 0.6508, 0.1603, 0.8948], ["O", 0.5892, 0.8893, 0.7496], ["La", 0.4815, 0.2493, 0.8517], ["Si", 0.5631, 0.5689, 0.8169], ["O", 0.9411, 0.2019, 0.772], ["O", 0.9475, 0.501, 0.4747], ["O", 0.238, 0.5897, 0.8146], ["La", 0.3638, 0.9146, 0.524], ["N", 0.0749, 0.2867, 0.8505], ["O", 0.462, 0.7535, 0.6806], ["O", 0.5607, 0.0496, 0.6364], ["O", 0.3778, 0.3531, 0.9853], ["O", 0.1631, 0.266, 0.7304], ["Si", 0.9062, 0.5983, 0.9255], ["O", 0.5374, 0.1102, 0.7417], ["O", 0.0573, 0.5279, 0.6944], ["O", 0.4588, 0.6092, 0.7778], ["O", 0.5316, 0.1821, 0.9631], ["O", 0.148, 0.12, 0.9856], ["O", 0.8322, 0.6981, 0.8991], ["Si", 0.4692, 0.2493, 0.7408], ["Si", 0.2383, 0.1623, 0.7047], ["Si", 0.1779, 0.6252, 0.6902], ["La", 0.6683, 0.9051, 0.5864], ["O", 0.2554, 0.025, 0.7237], ["La", 0.9269, 0.856, 0.6726], ["O", 0.9457, 0.8353, 0.5267], ["O", 0.2371, 0.5038, 0.9493], ["La", 0.1016, 0.8945, 0.7619], ["O", 0.3461, 0.1267, 0.6052], ["O", 0.5052, 0.6294, 0.8584], ["Si", 0.6431, 0.3304, 0.5616], ["O", 0.0385, 0.6714, 0.569], ["La", 0.6635, 0.3233, 0.6689], ["O", 0.3187, 0.393, 0.8659], ["O", 0.3224, 0.138, 0.8814], ["Si", 0.8631, 0.9018, 0.4908], ["O", 0.5185, 0.0323, 0.8179], ["La", 0.3192, 0.5974, 0.8868], ["O", 0.8295, 0.2191, 0.4668], ["N", 0.9629, 0.4868, 0.8949], ["Si", 0.8873, 0.2757, 0.5938], ["La", 0.874, 0.6824, 0.8289], ["O", 0.4156, 0.3095, 0.5231], ["Si", 0.9112, 0.5685, 0.6953], ["N", 0.9736, 0.2392, 0.9465], ["La", 0.1896, 0.2818, 0.9126], ["O", 0.2666, 0.1056, 0.5198], ["O", 0.6287, 0.6239, 0.4403], ["Si", 0.0404, 0.8221, 0.5676], ["O", 0.5148, 0.9665, 0.9216], ["O", 0.7861, 0.2018, 0.7127], ["O", 0.0021, 0.6707, 0.9582], ["O", 0.127, 0.6307, 0.4396], ["La", 0.8426, 0.6216, 0.5259], ["O", 0.5565, 0.266, 0.5975], ["O", 0.3573, 0.5328, 0.5549], ["Si", 0.8441, 0.1102, 0.7478], ["La", 0.4462, 0.9549, 0.6939], ["O", 0.1419, 0.0335, 0.8124], ["La", 0.4537, 0.6486, 0.6178], ["O", 0.643, 0.5607, 0.6527], ["O", 0.6762, 0.23, 0.5266], ["O", 0.8329, 0.3116, 0.8523], ["O", 0.296, 0.7966, 0.4674], ["O", 0.908, 0.1986, 0.548], ["La", 0.7979, 0.313, 0.9249], ["O", 0.8759, 0.686, 0.7234], ["O", 0.7856, 0.0142, 0.5145], ["Si", 0.2801, 0.251, 0.5135], ["O", 0.1204, 0.7624, 0.6901], ["La", 0.9883, 0.2737, 0.686], ["O", 0.1196, 0.1229, 0.4325], ["O", 0.3794, 0.2164, 0.6983], ["O", 0.5758, 0.4199, 0.8234], ["O", 0.6205, 0.6218, 0.988], ["O", 0.2989, 0.8026, 0.7796], ["Si", 0.7417, 0.6559, 0.6305], ["La", 0.1945, 0.3698, 0.7973], ["Si", 0.4906, 0.1216, 0.598], ["O", 0.8114, 0.5149, 0.9587], ["O", 0.4758, 0.8143, 0.5788], ["N", 0.7789, 0.7857, 0.4736], ["O", 0.4521, 0.5018, 0.4752], ["La", 0.6252, 0.6837, 0.727], ["O", 0.8761, 0.8675, 0.9849], ["La", 0.3256, 0.9694, 0.8384], ["O", 0.3243, 0.8297, 0.8951], ["Si", 0.4438, 0.4564, 0.5237], ["O", 0.9557, 0.8655, 0.8108], ["O", 0.9594, 0.4749, 0.8078], ["Si", 0.3143, 0.6554, 0.7772], ["Si", 0.8033, 0.1646, 0.5132], ["O", 0.9305, 0.011, 0.7215], ["O", 0.9556, 0.9702, 0.4597], ["O", 0.7248, 0.0378, 0.9588], ["Si", 0.6064, 0.0173, 0.7772], ["O", 0.6301, 0.1163, 0.4369], ["N", 0.0175, 0.3349, 0.6113], ["Si", 0.6025, 0.0808, 0.9335], ["O", 0.2472, 0.5852, 0.647], ["O", 0.8373, 0.4441, 0.706], ["La", 0.1472, 0.49, 0.5868], ["O", 0.7248, 0.7922, 0.655], ["Si", 0.399, 0.8794, 0.9348], ["La", 0.9516, 0.0946, 0.8361], ["O", 0.2583, 0.5997, 0.7326], ["N", 0.7508, 0.0626, 0.786], ["O", 0.1858, 0.3115, 0.5466], ["N", 0.5733, 0.3567, 0.7307], ["O", 0.451, 0.7577, 0.9582], ["O", 0.3131, 0.9572, 0.9659], ["N", 0.7183, 0.6849, 0.5801], ["La", 0.1457, 0.1228, 0.5877], ["O", 0.967, 0.897, 0.6041], ["O", 0.1549, 0.1448, 0.6621], ["O", 0.5285, 0.0487, 0.5558]]}, "structure_after_r2scan": {"lattice_angstrom": [[10.88, 0.0, 0.0], [0.0, 10.88, 0.0], [0.0, 0.0, 31.846]], "sites_fractional": [["Si", 0.0234, 0.0254, 0.4179], ["Si", 0.223, 0.2324, 0.421], ["Si", 0.0155, 0.5394, 0.4335], ["Si", 0.2362, 0.7385, 0.4298], ["Si", 0.5173, 0.0212, 0.4378], ["Si", 0.7429, 0.2163, 0.4248], ["Si", 0.5171, 0.5355, 0.4296], ["Si", 0.7234, 0.7449, 0.429], ["Si", 0.1139, 0.3872, 0.3851], ["Si", 0.3826, 0.1218, 0.3849], ["Si", 0.1326, 0.8737, 0.3826], ["Si", 0.3734, 0.6296, 0.3845], ["Si", 0.6273, 0.3776, 0.3906], ["Si", 0.8751, 0.1239, 0.3771], ["Si", 0.6121, 0.8849, 0.3848], ["Si", 0.873, 0.6357, 0.3854], ["Si", 0.0015, 0.2569, 0.3405], ["Si", 0.2559, 0.0019, 0.3417], ["Si", 0.0007, 0.7525, 0.3419], ["Si", 0.25, 0.5007, 0.3427], ["Si", 0.5028, 0.2541, 0.344], ["Si", 0.7458, 0.9938, 0.3406], ["Si", 0.4989, 0.752, 0.342], ["Si", 0.7514, 0.5004, 0.3445], ["Si", 0.125, 0.125, 0.2989], ["Si", 0.375, 0.375, 0.2989], ["Si", 0.125, 0.625, 0.2989], ["Si", 0.375, 0.875, 0.2989], ["Si", 0.625, 0.125, 0.2989], ["Si", 0.875, 0.375, 0.2989], ["Si", 0.625, 0.625, 0.2989], ["Si", 0.875, 0.875, 0.2989], ["Si", 0.0, 0.0, 0.2562], ["Si", 0.25, 0.25, 0.2562], ["Si", 0.0, 0.5, 0.2562], ["Si", 0.25, 0.75, 0.2562], ["Si", 0.5, 0.0, 0.2562], ["Si", 0.75, 0.25, 0.2562], ["Si", 0.5, 0.5, 0.2562], ["Si", 0.75, 0.75, 0.2562], ["Si", 0.125, 0.375, 0.2135], ["Si", 0.375, 0.125, 0.2135], ["Si", 0.125, 0.875, 0.2135], ["Si", 0.375, 0.625, 0.2135], ["Si", 0.625, 0.375, 0.2135], ["Si", 0.875, 0.125, 0.2135], ["Si", 0.625, 0.875, 0.2135], ["Si", 0.875, 0.625, 0.2135], ["Si", 0.0, 0.25, 0.1708], ["Si", 0.25, 0.0, 0.1708], ["Si", 0.0, 0.75, 0.1708], ["Si", 0.25, 0.5, 0.1708], ["Si", 0.5, 0.25, 0.1708], ["Si", 0.75, 0.0, 0.1708], ["Si", 0.5, 0.75, 0.1708], ["Si", 0.75, 0.5, 0.1708], ["Si", 0.125, 0.125, 0.1281], ["Si", 0.375, 0.375, 0.1281], ["Si", 0.125, 0.625, 0.1281], ["Si", 0.375, 0.875, 0.1281], ["Si", 0.625, 0.125, 0.1281], ["Si", 0.875, 0.375, 0.1281], ["Si", 0.625, 0.625, 0.1281], ["Si", 0.875, 0.875, 0.1281], ["Si", 0.004, 0.9934, 0.0857], ["Si", 0.243, 0.2565, 0.0871], ["Si", 0.0032, 0.4962, 0.0843], ["Si", 0.2504, 0.7459, 0.0844], ["Si", 0.5027, 0.9977, 0.0868], ["Si", 0.7548, 0.2468, 0.0839], ["Si", 0.5049, 0.4953, 0.085], ["Si", 0.7454, 0.7547, 0.0874], ["Si", 0.1214, 0.369, 0.0383], ["Si", 0.372, 0.126, 0.0506], ["Si", 0.1239, 0.8661, 0.0404], ["Si", 0.372, 0.6135, 0.0432], ["Si", 0.634, 0.3735, 0.0395], ["Si", 0.882, 0.1174, 0.0428], ["Si", 0.6225, 0.8751, 0.0419], ["Si", 0.8741, 0.6314, 0.0478], ["Si", 0.0227, 0.2112, 0.9959], ["Si", 0.2401, 0.0183, 0.0069], ["Si", 0.9707, 0.7609, 0.9997], ["Si", 0.2765, 0.4683, 0.9973], ["Si", 0.4777, 0.2572, 0.0065], ["Si", 0.7752, 0.9745, 0.0016], ["Si", 0.5132, 0.7241, 0.0043], ["Si", 0.7351, 0.5408, 0.0027], ["O", 0.5966, 0.4748, 0.5372], ["O", 0.8314, 0.2199, 0.6278], ["N", 0.6979, 0.6257, 0.7938], ["O", 0.8815, 0.6343, 0.6469], ["O", 0.1658, 0.9122, 0.5607], ["O", 0.3871, 0.2813, 0.7806], ["Si", 0.9642, 0.4053, 0.852], ["La", 0.7573, 0.3914, 0.7787], ["O", 0.2702, 0.302, 0.4625], ["O", 0.784, 0.4027, 0.577], ["O", 0.6428, 0.176, 0.898], ["O", 0.5936, 0.9113, 0.748], ["La", 0.4827, 0.2627, 0.8503], ["Si", 0.5648, 0.5839, 0.8173], ["O", 0.9477, 0.2218, 0.77], ["O", 0.949, 0.5097, 0.4768], ["O", 0.239, 0.5975, 0.8144], ["La", 0.3643, 0.928, 0.5256], ["N", 0.0767, 0.2971, 0.8504], ["O", 0.4611, 0.7738, 0.6816], ["O", 0.5736, 0.0787, 0.6342], ["O", 0.3784, 0.3562, 0.9877], ["O", 0.1686, 0.2836, 0.7282], ["Si", 0.9077, 0.6054, 0.9241], ["O", 0.541, 0.1334, 0.7403], ["O", 0.0577, 0.5462, 0.695], ["O", 0.4591, 0.6234, 0.7786], ["O", 0.523, 0.1737, 0.9674], ["O", 0.1467, 0.1217, 0.9878], ["O", 0.8429, 0.7081, 0.8964], ["Si", 0.4731, 0.2728, 0.739], ["Si", 0.246, 0.1844, 0.7012], ["Si", 0.1786, 0.6424, 0.69], ["La", 0.6725, 0.9228, 0.5847], ["O", 0.2673, 0.0467, 0.7196], ["La", 0.9265, 0.8725, 0.6728], ["O", 0.9411, 0.8449, 0.5276], ["O", 0.2403, 0.5082, 0.9505], ["La", 0.1147, 0.9193, 0.7589], ["O", 0.3549, 0.1489, 0.6042], ["O", 0.505, 0.6424, 0.8591], ["Si", 0.6521, 0.3511, 0.5584], ["O", 0.0412, 0.6902, 0.5711], ["La", 0.6644, 0.3413, 0.6676], ["O", 0.322, 0.403, 0.867], ["O", 0.3279, 0.1478, 0.8825], ["Si", 0.8628, 0.9118, 0.4911], ["O", 0.5231, 0.051, 0.8165], ["La", 0.319, 0.6063, 0.8865], ["O", 0.8376, 0.229, 0.4654], ["N", 0.9642, 0.4883, 0.8966], ["Si", 0.8949, 0.3009, 0.5917], ["La", 0.8801, 0.7003, 0.8249], ["O", 0.4231, 0.3267, 0.522], ["Si", 0.9119, 0.588, 0.6958], ["N", 0.9738, 0.2422, 0.9481], ["La", 0.1904, 0.2896, 0.9121], ["O", 0.2756, 0.1219, 0.5189], ["O", 0.6299, 0.6303, 0.4399], ["Si", 0.0381, 0.8403, 0.5681], ["O", 0.5156, 0.9697, 0.9207], ["O", 0.7912, 0.2223, 0.711], ["O", 0.0005, 0.6759, 0.9587], ["O", 0.1305, 0.6346, 0.441], ["La", 0.8399, 0.6298, 0.5288], ["O", 0.5631, 0.2903, 0.5942], ["O", 0.3685, 0.5491, 0.5554], ["Si", 0.8492, 0.1308, 0.7459], ["La", 0.4584, 0.9789, 0.6901], ["O", 0.1556, 0.0511, 0.8113], ["La", 0.4546, 0.668, 0.6199], ["O", 0.6435, 0.5802, 0.6529], ["O", 0.6846, 0.2466, 0.5249], ["O", 0.8346, 0.3206, 0.8511], ["O", 0.2969, 0.8026, 0.4692], ["O", 0.9148, 0.2153, 0.5474], ["La", 0.8021, 0.3218, 0.9236], ["O", 0.8772, 0.7037, 0.7248], ["O", 0.7926, 0.0296, 0.5142], ["Si", 0.2889, 0.2668, 0.5118], ["O", 0.1212, 0.7797, 0.69], ["La", 0.9928, 0.297, 0.6844], ["O", 0.1212, 0.1288, 0.434], ["O", 0.3862, 0.2427, 0.6957], ["O", 0.5815, 0.4353, 0.8245], ["O", 0.6185, 0.6261, 0.9899], ["O", 0.2978, 0.8145, 0.7823], ["Si", 0.7412, 0.6766, 0.6311], ["La", 0.1936, 0.3787, 0.796], ["Si", 0.4987, 0.1447, 0.5955], ["O", 0.8066, 0.5263, 0.9573], ["O", 0.4739, 0.8375, 0.5818], ["N", 0.7725, 0.7982, 0.4751], ["O", 0.4453, 0.5201, 0.4741], ["La", 0.6233, 0.7009, 0.7277], ["O", 0.8738, 0.87, 0.9861], ["La", 0.334, 0.9777, 0.8393], ["O", 0.3197, 0.8377, 0.8968], ["Si", 0.4504, 0.4737, 0.5226], ["O", 0.9657, 0.8854, 0.8089], ["O", 0.9609, 0.4883, 0.8085], ["Si", 0.314, 0.6675, 0.7777], ["Si", 0.8113, 0.1794, 0.5125], ["O", 0.9357, 0.0306, 0.7203], ["O", 0.9605, 0.9703, 0.4596], ["O", 0.7211, 0.0394, 0.9593], ["Si", 0.6106, 0.0395, 0.7753], ["O", 0.6346, 0.1218, 0.4389], ["N", 0.026, 0.3579, 0.6092], ["Si", 0.5983, 0.087, 0.9347], ["O", 0.2485, 0.6019, 0.647], ["O", 0.8384, 0.4631, 0.7057], ["La", 0.1562, 0.5107, 0.5842], ["O", 0.7222, 0.8126, 0.6552], ["Si", 0.399, 0.886, 0.9356], ["La", 0.9567, 0.1052, 0.8333], ["O", 0.26, 0.6172, 0.7323], ["N", 0.7548, 0.0863, 0.7844], ["O", 0.1916, 0.3301, 0.543], ["N", 0.5781, 0.3802, 0.7299], ["O", 0.4493, 0.7646, 0.96], ["O", 0.3173, 0.9655, 0.9676], ["N", 0.7186, 0.7049, 0.5805], ["La", 0.1507, 0.1443, 0.5861], ["O", 0.9638, 0.9162, 0.6041], ["O", 0.16, 0.1678, 0.6593], ["O", 0.534, 0.0671, 0.5539]]}, "definitions": "The barrier for holes is the channel's valence edge less the insulator's, and that for electrons is the insulator's conduction edge less the channel's. By our own rule, the glass's valence edge passes over one filled level for every 20 anions, which in oxides usually puts it 0.2 to 0.7 eV under the highest, and with nitrogen can put it further. Its conduction edge passes over up to as many empty levels that are spread over fewer than ten atoms.", "run_times": ["r²SCAN and HSE06 on the channel's crystal in our DFT code (8 atoms): 26 s on 16 vCPUs (Intel Xeon).", "melt, quench and vibrations of the glass with PET-MAD, 6 runs (101 atoms): 1,865 to 2,825 s each on 4 vCPUs (AMD EPYC).", "r²SCAN relaxation of the glass in our DFT code, 6 runs (101 atoms): 283 to 578 s each on 16 vCPUs (AMD EPYC, Intel Xeon).", "levels of the glass in our DFT code, once with HSE06 and twice with dielectric-dependent PBE0, 6 runs (101 atoms): 199 to 437 s each on 16 vCPUs (AMD EPYC, Intel Xeon).", "melt and quench of the insulator on the channel with PET-MAD, 10 runs (215 atoms): 561 to 1,284 s each on 16 vCPUs (AMD EPYC, Intel Xeon).", "r²SCAN relaxation of the stack in our DFT code, 10 runs (215 atoms): 144 to 646 s each on 16 vCPUs (AMD EPYC, Intel Xeon)."]}